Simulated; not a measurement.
{"formula": "MgTa3B8", "space_group": "P6/mmm", "property": "relaxed structure and formation energy", "method": {"name": "r²SCAN", "program": "dft", "known_error": "On alloys and other crystals with few anions or none in our tests, it missed measured formation enthalpies by 0.05 eV per atom and volumes by 1.5% on average. Its competing phases and elements may have used one too. Put on one zero, their energies agreed within 0.13 meV per atom in nine of ten, but about one magnetic run in fifty ended in another state."}, "notes": ["A learned potential took the relaxation's first steps, and DFT finished it. No distortion of lower symmetry was looked for, except any that an order of spins or orbitals brings, so the crystal may be unstable against one.", "The values with spin–orbit coupling rest on a further run, with no atom moved. All the others leave it out.", "The hull is built from a list of measured and predicted phases of these elements, in the same method. Most of those were relaxed by a learned potential and then loosely by DFT, which in a few left the potential's cell as it was.", "In our tests the cohesive energies of 22 transition metals missed by 0.4 eV per atom on average, and a compound carries its elements' errors in proportion.", "The states at the Fermi level are averaged over about 0.1 eV.", "A label such as Ta1 counts that element's sites, in the structure's order.", "The formation energy is relative to hcp Mg, bcc Ta and α-rhombohedral B.", "Our list of phases has no other structure of this formula, so none was compared."], "values": {"formation_energy_eV_per_atom": -0.603, "energy_above_hull_meV_per_atom": 81, "cohesive_energy_eV_per_atom": 6.86, "band_gap_eV": 0.0, "states_at_fermi_level_per_eV_per_atom": 0.24, "unenhanced_sommerfeld_coefficient_mJ_per_K2_per_mol_of_atoms": 0.56, "density_g_per_cm3": 9.78, "volume_Å3_per_atom": 9.25, "magnetic_order": "none", "formation_energy_with_spin_orbit_eV_per_atom": -0.599, "band_gap_with_spin_orbit_eV": 0.0, "states_at_fermi_level_with_spin_orbit_per_eV_per_atom": 0.24, "dimensions_of_bonding": 3, "is_polar": false, "nearest_neighbours_Å": {"B–B": 1.77, "Ta–B": 2.4, "Mg–B": 2.52}, "neighbours": {"Mg": "12 B at 2.52 Å and 6 Mg at 3.07 Å", "Ta1": "12 B at 2.42 Å and 8 Ta (6 at 3.07 and 2 at 3.27 Å)", "Ta2": "12 B (6 at 2.40 and 6 at 2.48 Å) and 7 Ta (6 at 3.07 and 1 at 3.27 Å)", "B1": "3 B at 1.77 Å, 3 Ta at 2.48 Å and 3 Mg at 2.52 Å", "B2": "3 B at 1.77 Å and 6 Ta (3 at 2.40 and 3 at 2.42 Å)"}, "shortest_distances_of_other_pairs_Å": {"Mg–Ta": 3.51}, "lowest_mixture_of_other_formulas": [{"formula": "MgTa2B6", "space_group": "R-3m", "share_of_atoms": 0.75, "formation_energy_eV_per_atom": -0.664, "structure_is_from": "our own calculations"}, {"formula": "Ta5B12", "space_group": "R-3m", "share_of_atoms": 0.177, "formation_energy_eV_per_atom": -0.711, "structure_is_from": "our own calculations"}, {"formula": "Ta3B4", "space_group": "Immm", "share_of_atoms": 0.073, "formation_energy_eV_per_atom": -0.827, "structure_is_from": "the Materials Project"}], "energy_above_that_mixture_meV_per_atom": 81}, "structure": {"cell": {"a": 3.074, "c": 13.558}, "sites": [["Mg", "1a", 0, 0, 0], ["Ta", "1b", 0, 0, 0.5], ["Ta", "2e", 0, 0, 0.2588], ["B", "4h", "1/3", "2/3", 0.1316], ["B", "4h", "1/3", "2/3", 0.3783]], "relaxed_in": "r²SCAN", "before_relaxation": {"source": "a calculated one, made by putting other elements into a structure from the Materials Project or the Crystallography Open Database and relaxing it with the learned potential PET-OMat", "space_group": "P6/mmm", "cell": {"a": 3.079, "c": 13.621}, "sites": [["Mg", "1a", 0, 0, 0], ["Ta", "1b", 0, 0, 0.5], ["Ta", "2e", 0, 0, 0.2568], ["B", "4h", "1/3", "2/3", 0.1312], ["B", "4h", "1/3", "2/3", 0.3776]]}}, "notes_on_the_results": {"notes": ["No moments survive from a start with parallel spins."]}, "run_times": {"relaxation_and_ground_state": ["The learned potential PET-MAD, first guess at the structure, which DFT may not use (12 atoms): 15 s on 4 vCPUs (AMD EPYC).", "r²SCAN single point, 4 runs (12 atoms): from 7 s (128 k-points, spin-polarised) to 13 s (1,024 k-points) on 4 vCPUs (AMD EPYC), summing to 40 s.", "r²SCAN relaxation, 2 runs (12 atoms): 9 s (432 k-points, 6 steps) and 9 s (1,024 k-points, 5 steps) on 16 vCPUs (AMD EPYC).", "r²SCAN single point with band energies (12 atoms, 507 k-points, bands at 164 k-points): 8 s on 16 vCPUs (AMD EPYC).", "r²SCAN single point with density of states (12 atoms, 300 k-points, 2,400-point k-mesh for the density of states): 6 s on 16 vCPUs (AMD EPYC).", "r²SCAN+SOC single point with density of states (12 atoms, 300 k-points, 2,400-point k-mesh for the density of states): 22 s on 16 vCPUs (AMD EPYC).", "Together these used 18 vCPU-minutes."]}}